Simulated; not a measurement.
{"formula": "La3FeInS7", "space_group": "P6_3", "property": "electronic permittivity and Born charges", "method": {"name": "HSE06 perturbation theory, with the ions held, on the structure from r²SCAN, in its magnetic order and averaged over that order's domains", "program": "dft", "known_error": "In our tests of HSE06 on 15 magnetic insulators, beside four in which it gave no value or didn't finish, the electronic permittivity was typically 6% from the measured one, and no crystal's mean error was much over 10%, except in two compounds of Eu, whose values were 20 and 51% too high."}, "notes": ["The indices and the reflectance, at normal incidence, hold well below the gap and above the vibrations, and the polarisability is by Clausius and Mossotti's relation. A single permittivity is a mean over directions, and the single index and the reflectance follow from the mean electronic permittivity. The principal indices are listed lowest first, and the birefringence is their spread.", "Tensors have x along a and y in the plane of a and b, and a Born tensor is that of the atom at its site's listed position, with a row for each direction of the field. An element's sites are numbered in the structure's order.", "The structure's stability wasn't tested in HSE06.", "The remaining notes are on the crystal's structure and ground state.", "r²SCAN can choose the wrong magnetic order, or give one to a crystal that really has none."], "caution": "Some of these results are doubtful; see the notes after them.", "structure": {"cell": {"a": 10.179, "c": 6.337}, "sites": [["La", "6c", 0.1497, 0.3737, 0], ["Fe", "2a", 0, 0, 0.3109], ["In", "2b", "1/3", "2/3", 0.4275], ["S", "2b", "1/3", "2/3", 0.8067], ["S", "6c", 0.0829, 0.5683, 0.2613], ["S", "6c", 0.0939, 0.2268, 0.5722]], "relaxed_in": "r²SCAN", "starting_structure": "a measured one from the Crystallography Open Database"}, "values": {"electronic_permittivity": 6.29, "refractive_index": 2.51, "principal_refractive_indices": [2.498, 2.498, 2.527], "birefringence": 0.028, "reflectance_below_the_gap": 0.185, "electronic_polarisability_Å3_per_formula_unit": 43.3, "electronic_permittivity_tensor": [[6.24, 0, 0], [0, 6.24, 0], [0, 0, 6.38]], "born_charges_e": [{"site": "La", "mean": 4.26, "tensor": [[3.69, -0.2, 0.29], [-0.09, 5.33, 0.53], [0.22, -0.06, 3.76]]}, {"site": "Fe", "mean": 1.98, "tensor": [[1.62, -0.02, 0], [0.02, 1.62, 0], [0, 0, 2.69]]}, {"site": "In", "mean": 2.79, "tensor": [[2.6, 0.06, 0], [-0.06, 2.6, 0], [0, 0, 3.18]]}, {"site": "S1", "mean": -2.5, "tensor": [[-2.39, -0.02, 0], [0.02, -2.39, 0], [0, 0, -2.73]]}, {"site": "S2", "mean": -2.44, "tensor": [[-2.69, 0.27, 0.3], [0.32, -2.55, -0.12], [0.47, -0.08, -2.07]]}, {"site": "S3", "mean": -2.58, "tensor": [[-2.75, -0.02, 0.11], [-0.16, -2.25, -0.34], [0.06, -0.22, -2.73]]}]}, "ground_state": {"method": "r²SCAN", "program": "dft", "energy_above_hull_meV_per_atom": 13, "magnetic_order": "antiferromagnetic", "kind_of_order_is_decided_in_this_method": false}, "notes_on_the_results": {"notes": ["Where the gap without exact exchange is narrow or closed, as it is here, HSE06's electronic permittivity can be far off.", "The remaining notes are on the crystal's structure and ground state.", "The magnetic order is undecided, since the states that were compared may fill their orbitals differently.", "A distortion to a lower symmetry strains the crystal by up to 0.6% and shifts atoms by up to 0.04 Å, which is averaged out in the structure that is given.", "Without a U, the gap in r²SCAN of a compound with moments on an open d shell can be several times too narrow."]}, "run_times": {"this_property": ["HSE06 single point (24 atoms, 16 k-points, spin-polarised): 4.9 min on 16 vCPUs (Intel Xeon).", "HSE06 DFPT permittivity and Born charges with their ground state (24 atoms, 16 k-points, further k-points of its own for the field's response, spin-polarised): 26 min on 32 vCPUs (Intel Xeon).", "Together these used 15 vCPU-hours."]}}